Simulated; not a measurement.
{"formula": "Cs2La2HfSe6", "space_group": "C2/m", "property": "refractive index and optical absorption", "method": {"name": "r²SCAN+rVV10 by independent particles, moved to HSE06's gap, without excitons, local fields, phonons or spin–orbit coupling", "program": "dft", "known_error": "In our tests on 54 crystals with direct gaps over 1.2 eV, it missed the refractive index measured below the gap by 3% on average, while Abbe numbers were about a quarter too high, and absorption near the edge was often only half the measured."}, "notes": ["r²SCAN+rVV10 misplaces the f levels of La, so the transitions from or to them are unreliable.", "The onsets share the error of HSE06's gap. In our tests on 150 semiconductors to which it gave 1 to 4 eV, HSE06 missed the measured gap by 0.3 eV on average, and was up to about 1 eV too narrow in ionic ones.", "Coordinates of k are in the reciprocal axes of the conventional cell.", "The remaining notes are on the crystal's structure and ground state.", "The gap in r²SCAN+rVV10 is typically 20 to 30% too narrow, by our tests.", "With spin–orbit coupling a gap in r²SCAN+rVV10 is usually too narrow, so it needn't be nearer the real one than the gap without."], "structure": {"cell": {"a": 7.378, "b": 12.624, "c": 8.801, "beta": 106.96}, "sites": [["Cs", "4g", 0, 0.1737, 0], ["La", "4h", 0, 0.3335, 0.5], ["Hf", "2c", 0, 0, 0.5], ["Se", "4i", 0.2361, 0, 0.3159], ["Se", "8j", 0.217, 0.1512, 0.6854]], "relaxed_in": "r²SCAN+rVV10", "starting_structure": "a calculated one from the Alexandria database"}, "values": {"refractive_index_at_long_wavelengths": 2.3, "electronic_permittivity": 5.27, "refractive_index_at_589_nm": 2.48, "refractive_index_at_589_nm_by_polarisation": {"perpendicular to the ab plane": 2.32, "along a": 2.55, "along b": 2.56}, "birefringence_at_long_wavelengths": 0.159, "birefringence_at_589_nm": 0.237, "abbe_number": 8.1, "onset_of_direct_absorption_at_1_per_μm_eV": 3.08, "onset_above_band_gap_eV": 0.43, "onset_of_direct_absorption_at_10_per_μm_eV": 3.26, "direct_absorption_at_589_nm_per_μm": 0, "efficiency_of_an_ideal_solar_cell_0.5_μm_thick_by_direct_absorption_percent": 3.3}, "ground_state": {"method": "r²SCAN+rVV10", "program": "dft", "energy_above_hull_meV_per_atom": 39, "magnetic_order": "none"}, "notes_on_the_results": {"notes": ["Every transition is moved up by 0.49 eV, which makes the least direct gap 2.83 eV, as in HSE06. The band gap in HSE06 is 2.66 eV, and without phonons nothing is absorbed between the two.", "The transition across r²SCAN+rVV10's least direct gap, at the zone-boundary point k = (0, 1, 0), is forbidden or nearly so: its Kane energy 2|p|²/m is under 0.01 eV. The first transition at that point whose mean Kane energy is 1 eV or more lies 0.25 eV higher.", "The polarisations' onsets lie close together: their spread, from where one reaches 1 per μm to where all do, is 0.05 eV.", "Up to 10 eV, the mean ε₂, smoothed by 0.1 eV, has peaks of 8.4 at 3.6 eV, 5.5 at 4.6 eV and 7.1 at 6.4 eV.", "Sunlight (AM1.5G) offers 4.4 mA/cm² above the band gap of 2.66 eV, of which a film 500 nm thick on a mirror, with no reflection at its front, absorbs 1.5 by direct transitions. With only the radiative loss of a perfect absorber with that gap, a film's efficiency would be 3.3%.", "Spin–orbit coupling, which is left out, narrows the band gap by 0.16 eV, but hardly changes the least direct one."]}, "run_times": {"this_property": ["HSE06 single point with band energies (11 atoms, 24 k-points, bands at 3 k-points): 27 s on 16 vCPUs (Intel Xeon).", "r²SCAN+rVV10 single point with independent-particle optics (11 atoms, 48 k-points, 177 bands, k·p interpolation between the k-points): 3.3 min on 4 vCPUs (Intel Xeon).", "r²SCAN+rVV10 single point with independent-particle optics (11 atoms, 48 k-points, 1 k-point for the optics, 52 empty bands): 66 s on 4 vCPUs (Intel Xeon).", "Together these used 25 vCPU-minutes."]}}